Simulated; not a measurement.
{"formula": "Zn2CoWO6", "space_group": "R3", "property": "band gap and magnetic moments under pressure", "method": {"name": "r²SCAN+U (U = 2.3 eV on Co and 3 eV on W), from cells of slightly less and more volume with the shape and atoms relaxed, at 0 K", "program": "dft", "known_error": "In our tests of r²SCAN on nine mostly stiff crystals without moments, the gap's dE/d ln V was on average 1.0 eV from the measured one and its dE/dP 7 meV per GPa, though a soft crystal's error per GPa can be many times that, and those tests say nothing of a magnet's slopes."}, "notes": ["The slopes leave out spin–orbit coupling, which can change them.", "The remaining notes are on the crystal's structure and ground state.", "In our tests on oxides, the gap in r²SCAN with a U missed measured ones by 0.5 eV on average, and was about as often too wide as too narrow.", "r²SCAN+U can choose the wrong magnetic order, or give one to a crystal that really has none."], "structure": {"cell": {"a": 5.184, "c": 13.844}, "sites": [["Zn", "3a", 0, 0, 0], ["Zn", "3a", 0, 0, 0.4615], ["Co", "3a", 0, 0, 0.7104], ["W", "3a", 0, 0, 0.2123], ["O", "9b", 0.0147, 0.6451, 0.9469], ["O", "9b", 0.0493, 0.3677, 0.783]], "relaxed_in": "r²SCAN+U (U = 2.3 eV on Co and 3 eV on W)", "starting_structure": "a calculated one from the Alexandria database"}, "values": {"gap_slope_with_pressure_meV_per_GPa": -24.8, "gap_slope_with_log_volume_eV": 4.02, "least_direct_gap_slope_with_log_volume_eV": 3.89, "log_moment_slope_with_log_volume": 0.06, "hydrostatic_bulk_modulus_GPa": 162}, "ground_state": {"method": "r²SCAN+U", "program": "dft", "energy_above_hull_meV_per_atom": 57, "band_gap_eV": 2.62, "band_gap_with_spin_orbit_eV": 2.56, "magnetic_order": "antiferromagnetic"}, "notes_on_the_results": {"notes": ["With 2% less and more volume (steps of 0.02 in ln V), and the shape and atoms relaxed, in the same magnetic order, the pressure changes by +3.43 and −3.06 GPa, which is a bulk modulus of 162 GPa. Each 1% of volume changes a by 0.28% and c by 0.44%.", "The r²SCAN+U gap changes by −80 meV when squeezed and by +81 meV when stretched, so dE/d ln V is 4.02 eV and dE/dP is −24.8 meV per GPa.", "The least direct gap changes by −77 meV when squeezed and by +79 meV when stretched, so its dE/d ln V is 3.89 eV and its dE/dP is −24.0 meV per GPa.", "The integral of the spin density's size, which is 0.30 μB per atom, changes by −0.13% when squeezed and by +0.11% when stretched, so d ln m/d ln V is 0.06."]}, "run_times": {"this_property": ["r²SCAN+U relaxation in a fixed cell, 5 runs (20 atoms, 196 k-points, spin-polarised): from 38 s (5 steps) to 53 s (7 steps) on 16 vCPUs (AMD EPYC), summing to 3.5 min.", "r²SCAN+U single point with band energies, 3 runs (20 atoms, 196 k-points, spin-polarised): from 19 s to 23 s (both of those: bands at 34 k-points) on 16 vCPUs (AMD EPYC), summing to 64 s.", "Together these used 74 vCPU-minutes."]}}